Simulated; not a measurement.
{"formula": "LaYO2(CN2)", "space_group": "P3m1", "property": "band gap under pressure", "method": {"name": "r²SCAN, from cells of slightly less and more volume with the shape and atoms relaxed, at 0 K", "program": "dft", "known_error": "In our tests of r²SCAN on nine mostly stiff crystals without moments, the gap's dE/d ln V was on average 1.0 eV from the measured one and its dE/dP 7 meV per GPa, though a soft crystal's error per GPa can be many times that."}, "notes": ["The remaining notes are on the crystal's structure and ground state.", "The gap in r²SCAN is typically 20 to 30% too narrow, by our tests."], "caution": "Some of these results are doubtful; see the notes after them.", "structure": {"cell": {"a": 3.858, "c": 8.302}, "sites": [["La", "1a", 0, 0, 0], ["Y", "1b", "1/3", "2/3", 0.3595], ["C", "1c", "2/3", "1/3", 0.6724], ["O", "1a", 0, 0, 0.2935], ["O", "1b", "1/3", "2/3", 0.0881], ["N", "1c", "2/3", "1/3", 0.5246], ["N", "1c", "2/3", "1/3", 0.8205]], "relaxed_in": "r²SCAN", "starting_structure": "a calculated one from the Open Quantum Materials Database"}, "values": {"gap_slope_with_pressure_meV_per_GPa": null, "gap_slope_with_log_volume_eV": null, "least_direct_gap_slope_with_log_volume_eV": null, "hydrostatic_bulk_modulus_GPa": 115}, "ground_state": {"method": "r²SCAN", "program": "dft", "energy_above_hull_meV_per_atom": 31, "band_gap_eV": 4.26, "magnetic_order": "none"}, "notes_on_the_results": {"notes": ["With 2% less and more volume (steps of 0.02 in ln V), and the shape and atoms relaxed, the pressure changes by +2.41 and −2.20 GPa, which is a bulk modulus of 115 GPa. Each 1% of volume changes a by 0.38% and c by 0.25%.", "The r²SCAN gap changes by +23 meV when squeezed and by −85 meV when stretched. Those make no single slope. The squeezed side alone gives a dE/d ln V of −1.17 eV and the stretched side −4.27, and neither counts as a result.", "The least direct gap changes by +45 meV when squeezed and by −86 meV when stretched. Those make no single slope. The squeezed side alone gives a dE/d ln V of −2.25 eV and the stretched side −4.31, and neither counts as a result."]}, "run_times": {"this_property": ["r²SCAN relaxation in a fixed cell, 5 runs (7 atoms, 450 k-points): from 11 s (2 steps) to 32 s (6 steps) on 4 vCPUs (AMD EPYC), summing to 99 s.", "r²SCAN single point with band energies, 3 runs (7 atoms, 108 k-points, bands at 54 k-points): 7 to 9 s each on 4 vCPUs, summing to 23 s.", "Together these used 8.1 vCPU-minutes."]}}